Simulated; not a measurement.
{"formula": "Pb4MnSb6S14", "space_group": "P2_1/c", "property": "magnetic ground state among collinear orders", "method": {"name": "r²SCAN", "program": "dft", "known_error": "On insulators without a U in our tests, it told rightly whether a magnet has a net moment or is an antiferromagnet in 124 of 135, missed measured ordered moments by 0.4 μB on average, and gave an order to 9 of 22 that really have none. Its competing phases and elements may have used any of our builds. Put on one zero, their energies agreed within 0.13 meV per atom in nine of ten, but about one magnetic run in fifty ended in another state."}, "notes": ["The moments are spins alone, and a site's is that within a sphere whose radius is about 0.4 of its atom's shortest bond.", "The values with spin–orbit coupling rest on a further run, with no atom moved and the spins started along c. All the others leave it out."], "caution": "Some of these results are doubtful; see the notes after them.", "values": {"magnetic_order": "antiferromagnetic", "kind_of_order_is_decided_in_this_method": true, "net_moment_μB_per_formula_unit": 0.0, "site_moments_μB": {"Mn": [4.26, -4.26]}, "with_spin_orbit": {"sizes_of_spin_moments_μB": {"Mn": 4.25}}, "without_it_on_the_same_k_points": {"sizes_of_spin_moments_μB": {"Mn": 4.26}}, "list_of_orders": [{"order": "spins opposed in all of the Mn–Mn pairs at 4.10 Å and all at 12.56 Å", "energy_meV_per_magnetic_atom": -13.1}, {"order": "the ground state's order (spins opposed in all of the Mn–Mn pairs at 4.10 Å and none at 12.56 Å)", "energy_meV_per_magnetic_atom": -13.0}, {"order": "spins opposed in all of the Mn–Mn pairs at 4.10 Å and half at 12.56 Å", "energy_meV_per_magnetic_atom": -12.7}, {"order": "spins opposed in none of the Mn–Mn pairs at 4.10 Å and half at 12.56 Å", "energy_meV_per_magnetic_atom": -0.3}, {"order": "parallel spins", "energy_meV_per_magnetic_atom": 0}]}, "structure": {"cell": {"a": 4.1, "b": 19.448, "c": 15.865, "beta": 92.52}, "sites": [["Pb", "4e", 0.0498, 0.1409, 0.1836], ["Pb", "4e", 0.0852, 0.2459, 0.4217], ["Mn", "2a", 0, 0, 0], ["Sb", "4e", 0.3336, 0.6614, 0.877], ["Sb", "4e", 0.3472, 0.5555, 0.1044], ["Sb", "4e", 0.3868, 0.0577, 0.8143], ["S", "4e", 0.016, 0.6028, 0.5879], ["S", "4e", 0.0388, 0.0085, 0.2871], ["S", "4e", 0.0699, 0.1067, 0.4992], ["S", "4e", 0.1218, 0.2033, 0.7156], ["S", "4e", 0.3926, 0.7297, 0.4542], ["S", "4e", 0.4257, 0.6625, 0.1856], ["S", "4e", 0.4665, 0.5455, 0.4032]], "relaxed_in": "r²SCAN", "starting_structure": "a measured one from the Crystallography Open Database"}, "ground_state": {"method": "r²SCAN", "program": "dft", "energy_above_hull_meV_per_atom": 3}, "notes_on_the_results": {"notes": ["By their coarse meshes of k-points, the list's energies can be several meV off.", "Spins are opposed in all of the Mn–Mn pairs at 4.10 Å. The spins form alternating (100) layers, 4.1 Å apart.", "This is the lowest state found from six collinear starts. The list's distances and energies, per Mn, are from rougher runs with fewer k-points, on the structure relaxed from parallel spins. With the two compared states relaxed and with the full k-points, this state lies 13.4 meV per Mn below parallel spins. The order that is lowest in the list ends 0.2 meV per Mn above this one. The list leaves out further states, from −0.1 up.", "Without a U, the gap in r²SCAN of a compound with moments on an open d shell can be several times too narrow."]}}